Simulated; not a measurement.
{"formula": "ZrTaAlC", "space_group": "P-3m1", "property": "Bader charges", "method": {"name": "r²SCAN, with Bader's analysis of the density", "program": "our DFT code", "known_error": "In our tests on over 100 crystals, our DFT code's and VASP's mean charges of an element differed by 0.01 e in the median, and by about 0.3 e at most, in perchlorates, where our DFT code's match a calculation with all the electrons."}, "notes": ["Sites are numbered by element in the order of the structure's list, and are given only where an element's atoms differ by 0.05 e or more.", "A Bader charge is not an oxidation state: in a salt it's usually smaller, and in an alloy it also counts how the atoms share the space.", "Our own script averages the atoms' charges, and gives any maximum of the density on a bond between two like atoms of a non-metal or metalloid to those atoms.", "Electrons between the atoms, as in an electride, count as an atom's unless the density has a maximum there.", "The values leave out spin–orbit coupling."], "values": {"mean_charges_e": {"Zr": 1.52, "Ta": 1.04, "Al": -0.48, "C": -2.08}, "charges_of_unlike_sites_e": {"C1": -2.12, "C2": -2.04}, "mean_basin_volumes_Å3": {"Zr": 14.0, "Ta": 15.9, "Al": 20.5, "C": 12.4}}, "structure": {"cell": {"a": 3.195, "c": 14.226}, "sites": [["Zr", "2d", "1/3", "2/3", 0.0917], ["Ta", "2d", "1/3", "2/3", 0.4154], ["Al", "2d", "1/3", "2/3", 0.7401], ["C", "1a", 0, 0, 0], ["C", "1b", 0, 0, 0.5]], "relaxed_in": "r²SCAN", "starting_structure": "a calculated one from the Open Quantum Materials Database"}, "ground_state": {"method": "r²SCAN", "program": "our DFT code", "energy_above_hull_meV_per_atom": 102, "magnetic_order": "none"}, "run_times": {"this_property": ["Our DFT code, r²SCAN single point with Bader charges (8 atoms, 882 k-points): 39 s on 4 vCPUs (Intel Xeon)."]}}